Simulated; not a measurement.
{"property": "binding of a point defect to a dislocation", "host": "SiC", "host_structure": "4H", "dislocation": "basal 90° Shockley partial", "burgers_vector": "1/3⟨1-100⟩, 1.78 Å long", "line": "⟨11-20⟩", "glide_plane": "(0001)", "core": "Si core", "form": "glide set, with the double-period reconstruction", "defect": "interstitial Ni", "series": ["Interstitials at the basal 90° Shockley partial (Si core; double period) in 4H-SiC, by defect", "Interstitial Ni at the dislocations of 4H-SiC, by dislocation"], "definition": "The defect's energy in the perfect crystal less that at its best place found at the core, each over the same cell without it, so that a positive value means attraction. The defect is defined by the atoms added and removed, and may take any shape. The main value has the Fermi level at the middle of each method's own gap, and on each side the charge that HSE06 makes stable there, among those found. The cores' own bands keep their filling.", "cell": "A periodic cell of 896 atoms, 12.3 Å long along the line, has two straight dislocations of opposite sign, joined by a ribbon of single Shockley stacking fault. Each lies 19 Å from the nearest other, and the cell was strained to cancel its mean stress, except along the line. The two cores are chemically unlike. One dislocation takes the defect.", "method": "Plane-wave PAW DFT in our DFT code, at 0 K, with no vibrations or spin–orbit coupling. Every run has a cutoff of 330 eV (the middle of its fade, and below the program's default for many elements) and Gaussian smearing of 0.01 eV. r²SCAN relaxed the structures, at its own lattice. The values in HSE06 and a dielectric-dependent r²SCAN hybrid (15.1% exact exchange, which is 1/ε∞ in r²SCAN) are single points on those. Each supercell's energy follows our DFT code's search for lower electronic states, magnetic ones included. The reference is a perfect supercell of 896 atoms with the same length along the line. Forces are under 0.02 eV/Å, at the k-point (¼, ¼, ¼). Charged cells have Kumagai and Oba's correction, with r²SCAN's static permittivity (a mean of 10.0), and the two cells are aligned by the potential at the atoms farthest from the cores. A charge counts only where our own test finds its carriers bound to the defect, and not spread through the cell or along a core. A carrier that only a hybrid's own relaxation would trap is missed.", "search": "At the core the learned potential PET-OMat made 96 relaxations, from unlike hollows and other places and from random leaps. At each charge of the main search another learned potential relaxed 76 starts. In 272 more in all, the interstitial had changed places with a near atom. DFT relaxed 18 structures: the lowest of those, and at other charges its own lowest and some with a bond opened. The perfect crystal was searched likewise, with 9 in DFT.", "known_errors": "This kind of calculation missed its small check against measurements. In Si, r²SCAN binds neutral O 44% and neutral B 90% more strongly than measured, and neutral Au 53% more weakly, though measurements average over sites. A weaker check of sites, mostly against images of nitride alloys, passed with 9 of 10: in eight cases in GaN, AlN and diamond (four from one experiment) r²SCAN puts the solute on the observed side of the core, as its size alone would, and in GaN it picks the dislocation that gathers more Al, but not the one that gathers more Mg. Binding energies in other hosts, and the charge levels, are unchecked. In 15 repeats, a cell with 1.8 times the atoms changed r²SCAN's binding by 0.025 eV (3%) on average, and by up to 0.08 eV (20%) for a charged dopant in GaAs. In 5, a longer line changed it by 0.016 eV (1%) on average. In 29 random cases, two searches from different seeds, one twice as wide and neither with exchanges of atoms, gave main values within 0.05 eV in 25. For a vacancy and an interstitial in SiC they differed by 0.6 and 0.7 eV (19 and 66%). In 6 cases the energy at some charge differed by over 0.1 eV, so the other charges and the levels are less sure. On 67 bindings in 14 semiconductors, r²SCAN in VASP differed by 0.024 eV (2%) on average, and at most by 0.18 eV (43%), for Cu in InP. That leaves out five in which VASP ended in another spin state, and those in which it gave no value. In 58 tests of r²SCAN, PBEsol and RPBE on small cells, these settings gave forces within 0.5% of those at 600 eV with the default cores.", "charge": {"at_the_core": 0, "in_the_perfect_crystal": 0}, "binding_energy_eV": {"r²SCAN": 1.47, "HSE06": 1.45, "dielectric-dependent r²SCAN hybrid": 1.47}, "agreement": "All find attraction. They span 0.02 eV, or 1% of their mean size.", "by_charge": {"+2": {"r²SCAN at the core": "3 C + 4 Si at 2.03–2.32 Å, 0.0 μB", "r²SCAN in the perfect crystal": "6 C + 6 Si at 2.09–2.56 Å, 2.0 μB, and metastable, as freeing carriers to a band gains 0.13 eV"}, "+1": {"r²SCAN at the core": "3 C + 4 Si at 1.99–2.46 Å, 1.0 μB", "r²SCAN in the perfect crystal": "4 C + 5 Si at 1.90–2.36 Å, 1.0 μB", "binding_eV": {"r²SCAN": 2.18, "HSE06": 2.14}}, "0": {"r²SCAN at the core": "3 C + 5 Si at 2.05–2.53 Å, 0.0 μB", "r²SCAN in the perfect crystal": "4 C + 6 Si at 1.98–2.27 Å, 0.0 μB", "binding_eV": {"r²SCAN": 1.47, "HSE06": 1.45}}, "−1": {"r²SCAN at the core": "2 C + 4 Si at 1.94–2.28 Å, 1.0 μB", "r²SCAN in the perfect crystal": "not calculated"}, "−2": {"r²SCAN at the core": "2 C + 4 Si at 1.93–2.24 Å, 0.0 μB", "r²SCAN in the perfect crystal": "leaves electrons in a band"}}, "charge_levels": {"about": "Transitions between the charges that count, in eV above the perfect crystal's valence edge, so with no shallow, hydrogen-like ones. HSE06 has only the charges that r²SCAN makes stable in or near its gap, at the core or in the crystal. The core's are given only within the window in which the clean core stays neutral, as judged by the clean array's bands and by opening a bond to trap two carriers.", "r²SCAN": {"crystal's_gap": 2.61, "in_the_perfect_crystal": {"+1/0": 0.23}, "window": [0.48, 2.4], "at_the_core": {"+2/+1": 0.67, "+1/0": 0.94, "0/−1": 2.02}, "binding_eV_with_the_Fermi_level_at_the_window's_ends": [2.12, 1.87]}, "HSE06": {"crystal's_gap": 3.14, "in_the_perfect_crystal": {"+2/+1": 0.38, "+1/0": 0.7}, "window": [0.6, 2.91], "at_the_core": {"+2/+1": 0.91, "+1/0": 1.39, "0/−1": 2.58, "−1/−2": 2.78}, "binding_eV_with_the_Fermi_level_at_the_window's_ends": [2.45, 1.91]}}, "by_place": {"about": "r²SCAN's binding at each unlike place that it relaxed, with the charge 0 there and in the perfect crystal.", "columns": ["x from the core's middle (Å)", "y", "the clean site's volume (% over the crystal's)", "nearest atoms", "binding (eV)"], "rows": [[1.2, -0.8, 6.9, "3 C + 5 Si at 2.05–2.53 Å", 1.47], [-1.5, -0.8, 2.7, "2 C + 4 Si at 1.97–2.32 Å", 1.39], [-1.2, -0.6, 7.1, "4 C + 4 Si at 2.03–2.31 Å", 1.25], [0.9, -2.6, 7.5, "3 C + 3 Si at 1.90–2.29 Å", 1.13], [0.8, 1.4, 2.4, "4 C + 4 Si at 1.98–2.43 Å", 0.15]]}, "structures_in_r²SCAN": {"about": "Of the main states. Atoms are given in Å from the guest, with z along the line, and at the core y normal to (0001). The crystal's nearest neighbours are 1.89 Å apart. An interstitial's clean site is the six nearest atoms of the clean cell. A Löwdin charge depends on its basis, and suits only a comparison of the two places.", "clean_core": {"period_ang": 6.16, "in_6.16_ang_of_line": {"rings_of_3_4_5_or_7_atoms": {"5": 4, "7": 8}, "atoms_without_their_four_usual_neighbours": {"Si bonded to 3 C and 1 Si": 4}}, "shortest_and_longest_bonds_ang": {"Si–C": [1.83, 2.04], "Si–Si": [2.33, 2.33]}, "least_and_greatest_bond_angle_deg": [94, 134]}, "at_the_core": {"ang_from_the_core's_middle": 1.5, "side": "away from the extra half-plane (stretched)", "clean_site's_Voronoi_volume_percent_over_the_crystal's": 6.9, "electron's_potential_energy_at_the_clean_site_over_the_far_atoms'_eV": -0.15, "nearest_atoms": "3 C + 5 Si at 2.05–2.53 Å", "host_atoms_that_moved_over_0.3_bonds": 0, "Lowdin_charge_e": 0.61, "moment_added_to_the_cell_muB": 0.0, "atoms": ["Ni 0.00 0.00 0.00", "C 0.87 -1.78 -0.53", "C -1.90 0.72 -0.37", "Si -1.65 -1.16 -0.48", "Si 1.35 1.50 -0.73", "C 1.96 0.67 0.95", "Si 1.77 -1.25 1.02", "Si -0.84 1.46 -1.75", "Si -1.53 1.45 1.40", "C -0.54 0.67 2.78", "Si 1.78 -1.21 -2.07", "Si -1.03 -1.18 2.61", "C -2.24 -1.80 1.14", "Si 1.24 1.30 2.55", "C 2.17 0.66 -2.16", "C 0.77 -1.87 2.55"]}, "in_the_perfect_crystal": {"nearest_atoms": "4 C + 6 Si at 1.98–2.27 Å", "host_atoms_that_moved_over_0.3_bonds": 0, "Lowdin_charge_e": 0.68, "moment_added_to_the_cell_muB": 0.0, "relaxation_volume_from_the_cell's_pressure_ang3": 8.6, "atoms": ["Ni 0.00 0.00 0.00", "C 1.87 0.64 0.00", "C -0.94 0.64 1.62", "C -0.94 0.64 -1.62", "C 0.00 -2.00 0.00", "Si 0.92 1.29 1.60", "Si 0.92 1.29 -1.60", "Si -1.85 1.29 0.00", "Si 1.84 -1.33 0.00", "Si -0.92 -1.33 1.59", "Si -0.92 -1.33 -1.59"]}}, "run_times": ["r²SCAN relaxation of the host alone in the dipole's cell, with a search for lower electronic states, in our DFT code (896 atoms): 516 s on 32 vCPUs (AMD EPYC).", "a search of a defect's sites and shapes, with the learned potential PET-OMat, 2 runs (896 atoms): 459 to 462 s each on 16 vCPUs (AMD EPYC).", "r²SCAN relaxation of the defect in the dipole's cell, with a search for lower electronic states, in our DFT code, 18 runs (897 atoms): 1,044 to 2,405 s each on 32 vCPUs (AMD EPYC, Intel Xeon).", "relaxations with a learned potential, and not DFT, 17 runs (897 atoms): 12 to 38 s each on one shared H100.", "r²SCAN relaxation of the host after the guest has left, in the dipole's cell, with a search for lower electronic states, in our DFT code, 3 runs (896 atoms): 863 to 911 s each on 32 vCPUs (AMD EPYC).", "HSE06 single point of the defect in the dipole's cell, with a search for lower electronic states, in our DFT code, 5 runs (897 atoms): 80 to 87 s each on one H100.", "HSE06 single point of the host alone in the dipole's cell, with a search for lower electronic states, in our DFT code (896 atoms): 58 s on one H200.", "r²SCAN relaxation of carriers that the clean core traps, in the dipole's cell, with a search for lower electronic states, in our DFT code, 2 runs (896 atoms): 600 to 648 s each on 32 vCPUs (AMD EPYC).", "HSE06 single point of carriers that the clean core traps, in the dipole's cell, with a search for lower electronic states, in our DFT code (896 atoms): 62 s on one H200.", "dielectric-dependent r²SCAN hybrid single point of the defect in the dipole's cell, with a search for lower electronic states, in our DFT code (897 atoms): 107 s on one H100.", "dielectric-dependent r²SCAN hybrid single point of the host alone in the dipole's cell, with a search for lower electronic states, in our DFT code (896 atoms): 86 s on one H100.", "r²SCAN relaxation of the host alone in the perfect supercell, with a search for lower electronic states, in our DFT code (896 atoms): 455 s on 32 vCPUs (AMD EPYC).", "r²SCAN relaxation of the defect in the perfect supercell, with a search for lower electronic states, in our DFT code, 9 runs (897 atoms): 999 to 2,860 s each on 32 vCPUs (AMD EPYC).", "HSE06 single point of the defect in the perfect supercell, with a search for lower electronic states, in our DFT code, 3 runs (897 atoms): 79 to 128 s each on one H200.", "HSE06 single point of the host alone in the perfect supercell, with a search for lower electronic states, in our DFT code (896 atoms): 61 s on one H200.", "dielectric-dependent r²SCAN hybrid single point of the defect in the perfect supercell, with a search for lower electronic states, in our DFT code (897 atoms): 96 s on one H200.", "dielectric-dependent r²SCAN hybrid single point of the host alone in the perfect supercell, with a search for lower electronic states, in our DFT code (896 atoms): 88 s on one H100."]}